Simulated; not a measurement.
{"formula": "SrAg2SnSeS3", "space_group": "P1", "property": "infrared spectrum", "method": {"name": "r²SCAN+rVV10, from the harmonic vibrations at Γ and the Born charges, with the response to a field in r²SCAN", "program": "dft", "known_error": "In our tests of r²SCAN on 200 measured infrared and Raman lines of 41 crystals, half of the frequencies were within 1.6% and nine in ten within 7%, soft ones worst, but no intensity was compared with a measurement."}, "notes": ["By symmetry, the optical modes are 21A, seen in both Raman and infrared spectra.", "Only a few kinds of bond are examined in naming a mode's motion, so it may also stretch others.", "The lines are at their harmonic, transverse frequencies. Stability away from Γ wasn't calculated. Intensities are areas, averaged over directions and for a mole of the formula as it's written. A relative one has the largest as 100. Only the main shares of the kinetic energy are given.", "The values leave out spin–orbit coupling.", "The remaining notes are on the crystal's structure and ground state.", "r²SCAN+rVV10 puts Cu's and Ag's filled d levels too high, so such a compound's gap is typically 0.6 to 1.1 eV too narrow, and can close."], "caution": "Some of these results are doubtful; see the notes after them.", "structure": {"cell": {"a": 6.285, "b": 6.317, "c": 6.347, "alpha": 111.69, "beta": 113.09, "gamma": 103.3}, "sites": [["Ag", "1a", 0, 0, 0], ["Ag", "1a", 0.3934, 0.3636, -0.0029], ["Sr", "1a", 0.193, 0.6754, 0.5077], ["Sn", "1a", 0.6808, 0.1618, 0.4901], ["Se", "1a", 0.0678, 0.551, 0.9087], ["S", "1a", 0.3046, 0.1856, 0.489], ["S", "1a", 0.6654, 0.1482, 0.1009], ["S", "1a", 0.7125, 0.7953, 0.5051]], "relaxed_in": "r²SCAN+rVV10", "starting_structure": "a calculated one from the Open Quantum Materials Database"}, "values": {"infrared_active_lines": 21, "strongest_line_cm-1": 352, "its_intensity_km_per_mol": 295, "total_intensity_km_per_mol": 1896, "highest_polar_longitudinal_frequency_cm-1": 370, "lines": [{"frequency_cm-1": 47, "symmetry": "A", "relative_intensity": 2, "raman_active": true, "kinetic_energy": "Ag 57%, Se 18%, Sr 17%"}, {"frequency_cm-1": 49, "symmetry": "A", "relative_intensity": 4, "raman_active": true, "kinetic_energy": "Ag 61%"}, {"frequency_cm-1": 54, "symmetry": "A", "relative_intensity": 2, "raman_active": true, "kinetic_energy": "Sr 45%, Ag 35%"}, {"frequency_cm-1": 62, "symmetry": "A", "relative_intensity": 10, "raman_active": true, "kinetic_energy": "Ag 50%, Sr 25%"}, {"frequency_cm-1": 69, "symmetry": "A", "relative_intensity": 0, "raman_active": true, "kinetic_energy": "Ag 97%"}, {"frequency_cm-1": 73, "symmetry": "A", "relative_intensity": 27, "raman_active": true, "kinetic_energy": "Sr 58%, Sn 27%"}, {"frequency_cm-1": 87, "symmetry": "A", "relative_intensity": 18, "raman_active": true, "kinetic_energy": "Ag 77%"}, {"frequency_cm-1": 101, "symmetry": "A", "relative_intensity": 14, "raman_active": true, "kinetic_energy": "Sr 22%, Ag 21%, Sn 21%"}, {"frequency_cm-1": 114, "symmetry": "A", "relative_intensity": 16, "raman_active": true, "kinetic_energy": "Sr 43%, Sn 29%"}, {"frequency_cm-1": 120, "symmetry": "A", "relative_intensity": 23, "raman_active": true, "kinetic_energy": "Se 47%, Sr 22%"}, {"frequency_cm-1": 132, "symmetry": "A", "relative_intensity": 25, "raman_active": true, "kinetic_energy": "S 80%"}, {"frequency_cm-1": 137, "symmetry": "A", "relative_intensity": 35, "raman_active": true, "kinetic_energy": "S 83%"}, {"frequency_cm-1": 161, "symmetry": "A", "relative_intensity": 88, "raman_active": true, "kinetic_energy": "S 73%, Sn 17%"}, {"frequency_cm-1": 167, "symmetry": "A", "relative_intensity": 3, "raman_active": true, "kinetic_energy": "Se 55%, S 23%, Ag 21%"}, {"frequency_cm-1": 215, "symmetry": "A", "relative_intensity": 8, "raman_active": true, "kinetic_energy": "S 89%", "motion": "stretches Ag–S"}, {"frequency_cm-1": 228, "symmetry": "A", "relative_intensity": 68, "raman_active": true, "kinetic_energy": "Se 50%, Sn 28%, S 17%"}, {"frequency_cm-1": 251, "symmetry": "A", "relative_intensity": 42, "raman_active": true, "kinetic_energy": "S 65%, Ag 16%, Se 16%", "motion": "stretches Ag–S"}, {"frequency_cm-1": 261, "symmetry": "A", "relative_intensity": 56, "raman_active": true, "kinetic_energy": "S 82%", "motion": "stretches Ag–S"}, {"frequency_cm-1": 336, "symmetry": "A", "relative_intensity": 28, "raman_active": true, "kinetic_energy": "S 92%", "motion": "stretches Sn–S"}, {"frequency_cm-1": 351, "symmetry": "A", "relative_intensity": 76, "raman_active": true, "kinetic_energy": "S 81%, Sn 19%", "motion": "stretches Sn–S"}, {"frequency_cm-1": 352, "symmetry": "A", "relative_intensity": 100, "raman_active": true, "kinetic_energy": "S 81%, Sn 19%", "motion": "stretches Sn–S"}]}, "ground_state": {"method": "r²SCAN+rVV10", "program": "dft", "energy_above_hull_meV_per_atom": 29, "magnetic_order": "none"}, "notes_on_the_results": {"notes": ["The second strongest line, at 161 cm⁻¹, is 88% as strong as the strongest, so a small error could make them change places.", "The Born charges, as means over directions and each element's atoms, are 1.07 for Ag, 2.73 for Sr, 3.10 for Sn, −1.83 for Se and −2.05 for S. A line's dipole needn't follow from the mean Born charges, since their principal values run from 0.47 to 1.47 for Ag, from −2.36 to −1.40 for Se and from −2.66 to −1.48 for S."]}, "run_times": {"this_property": ["r²SCAN+rVV10 finite-difference Γ-point phonons with their ground state (8 atoms, 5×5×5 k-mesh): 3.6 min on 16 vCPUs (Intel Xeon).", "r²SCAN DFPT permittivity and Born charges with their ground state (8 atoms, 5×5×5 k-mesh, further k-points of its own for the field's response): 54 s on 16 vCPUs (AMD EPYC).", "Together these used 72 vCPU-minutes."]}}